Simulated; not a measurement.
{"formula": "BaLaAuSe2S", "space_group": "Cmcm", "property": "Seebeck coefficient against doping and temperature", "of": {"carriers": "electrons"}, "method": {"name": "Boltzmann equation at a constant relaxation time, on HSE06's bands with spin–orbit coupling, as our own script fitted them to its levels and r²SCAN's", "program": "The DFT code and BoltzTraP2 26.3.1", "known_error": "In our only tests with gaps over 1 eV in r²SCAN, on three oxides and TiCoSb, whose gaps reach 2.2 eV, it fell short of all 14 measured coefficients, typically by a third. Our checks add no k-points between the lines that a note describes, so a value can occasionally be off by several times what they show, above all where many bands cross near an edge, as in a supercell."}, "notes": ["Each mass is that of one parabolic band with as many electrons and the same conductivity or Seebeck coefficient.", "The values without an axis are for grains of all orientations side by side.", "While one sign of carrier conducts, the coefficient depends on how the relaxation time changes with energy, and not on its length. The second set of values has scattering in proportion to the density of states, which in doped crystals missed measurements by more, nearly always falling short, and sometimes had the wrong sign.", "Doping only moves the Fermi level in the static crystal's bands, which is crude at 10²¹ per cm³. Phonon drag and polarons are left out, and whether the crystal can be so doped or so heated isn't calculated.", "The remaining notes are on the crystal's structure and ground state.", "The gap in r²SCAN+rVV10 is typically 20 to 30% too narrow, by our tests."], "values": {"net_doping_per_cm3": [1e+18, 1e+19, 1e+20, 1e+21], "seebeck_coefficient_microvolt_per_K": {"300 K": [-463, -269, -108, -29], "600 K": [-566, -369, -188, -60], "900 K": [-628, -430, -240, -90]}, "seebeck_coefficient_with_scattering_by_density_of_states_microvolt_per_K": {"300 K": [-412, -221, -68, -10], "600 K": [-504, -308, -131, -22], "900 K": [-560, -363, -176, -40]}, "seebeck_coefficient_by_axis_microvolt_per_K": {"a": {"300 K": [-469, -275, -111, -36], "600 K": [-574, -377, -196, -71], "900 K": [-640, -442, -253, -101]}, "b": {"300 K": [-458, -265, -108, -9], "600 K": [-561, -365, -182, -29], "900 K": [-612, -415, -222, -52]}, "c": {"300 K": [-454, -259, -97, -23], "600 K": [-551, -354, -174, -56], "900 K": [-613, -416, -228, -88]}}, "conductivity_over_relaxation_time_1e18_per_ohm_m_s": {"300 K": [0.037, 0.37, 3.6, 34], "600 K": [0.036, 0.36, 3.6, 33], "900 K": [0.036, 0.36, 3.6, 32]}, "conductivity_over_relaxation_time_by_axis_1e18_per_ohm_m_s": {"a": {"300 K": [0.055, 0.56, 5.6, 64], "600 K": [0.057, 0.57, 5.8, 63], "900 K": [0.059, 0.59, 6.0, 61]}, "b": {"300 K": [0.03, 0.29, 2.8, 20], "600 K": [0.028, 0.28, 2.8, 19], "900 K": [0.027, 0.27, 2.6, 18]}, "c": {"300 K": [0.027, 0.27, 2.4, 18], "600 K": [0.024, 0.24, 2.2, 17], "900 K": [0.022, 0.22, 2.1, 17]}}, "undoped_seebeck_coefficient_microvolt_per_K": {"900 K": -226}, "undoped_seebeck_coefficient_with_scattering_by_density_of_states_microvolt_per_K": {"900 K": -337}, "undoped_seebeck_coefficient_by_axis_microvolt_per_K": {"a": {"900 K": -329}, "b": {"900 K": 5}, "c": {"900 K": -290}}, "undoped_conductivity_over_relaxation_time_1e18_per_ohm_m_s": {"900 K": 1.1e-05}, "undoped_conductivity_over_relaxation_time_by_axis_1e18_per_ohm_m_s": {"a": {"900 K": 1.8e-05}, "b": {"900 K": 9.8e-06}, "c": {"900 K": 6.7e-06}}, "undoped_carriers_of_each_sign_per_cm3": {"900 K": 190000000000000.0}, "fermi_level_above_the_conduction_band_bottom_eV": {"300 K": [-0.07, -0.01, 0.09, 0.37], "600 K": [-0.2, -0.08, 0.06, 0.36], "900 K": [-0.36, -0.18, 0.02, 0.35]}, "conductivity_mass_in_electron_masses": {"300 K": [0.76, 0.76, 0.78, 0.83], "600 K": [0.77, 0.77, 0.78, 0.85], "900 K": [0.79, 0.79, 0.79, 0.88]}, "seebeck_mass_in_electron_masses": {"300 K": [0.79, 0.79, 0.85, 0.96], "600 K": [0.87, 0.88, 0.93, 1.0], "900 K": [0.94, 0.95, 0.97, 1.1]}, "highest_power_factor_over_relaxation_time_1e10_W_per_m_K2_s": {"300 K": 5.1, "600 K": 16, "900 K": 28}, "doping_at_that_power_factor_per_cm3": {"300 K": 4e+20, "600 K": 3e+20, "900 K": 5e+20}, "seebeck_coefficient_at_that_power_factor_microvolt_per_K": {"300 K": -62, "600 K": -112, "900 K": -132}, "with_a_coefficient_of_at_least_100_microvolt_per_K": {"highest_power_factor_over_relaxation_time_1e10_W_per_m_K2_s": {"300 K": 4.2}, "doping_at_that_power_factor_per_cm3": {"300 K": 1e+20}, "seebeck_coefficient_at_that_power_factor_microvolt_per_K": {"300 K": -100}}, "gap_of_these_bands_eV": 2.07}, "structure": {"cell": {"a": 4.298, "b": 13.997, "c": 10.786}, "sites": [["Ba", "4c", 0, 0.2602, 0.25], ["La", "4a", 0, 0, 0], ["Au", "4c", 0, 0.53, 0.25], ["Se", "8f", 0, 0.3543, 0.5596], ["S", "4c", 0, 0.9251, 0.25]], "relaxed_in": "r²SCAN+rVV10", "starting_structure": "a calculated one from the Open Quantum Materials Database"}, "ground_state": {"method": "r²SCAN+rVV10", "program": "dft", "energy_above_hull_meV_per_atom": 16, "magnetic_order": "none"}, "notes_on_the_results": {"notes": ["The bands are r²SCAN's, corrected by a fit to HSE06's own levels at 48 k-points. Near the edges the fit misses a point that is left out of it by about 10 meV, on average.", "The bands have a gap of 2.07 eV, against a gap of 1.71 eV in r²SCAN with spin–orbit coupling. HSE06 places f bands only roughly, so these results would be unreliable if the narrow f bands of La lay near a band edge, which this calculation doesn't tell.", "Within 0.3 eV of their bottom, the conduction bands have minima at the zone-boundary point k = (0, 1, 0) (one valley) and at Γ (one valley, 0.17 eV higher). Here k is in the reciprocal axes of the conventional cell. Valleys with a barrier of under 15 meV between them count as one. Where two bands cross, the interpolation can make the crossing look like a valley.", "The sums count the calculated bands' states within 1.2 eV of the band edges, with BoltzTraP2's limit on the Fermi function's argument (fd._FD_XMAX) set to 60. For the second set, our script finds the mean squared velocity at each energy in bins of 0.005 meV, on up to eight randomly shifted k-meshes.", "BoltzTraP2 interpolated the bands from 380 k-points that symmetry leaves distinct, and misses further points near the edges by about 1 meV. The crystal's lattice planes lie up to 10.8 Å apart, so each k-point near a band edge was put on a line of 12 across the zone, at right angles to those planes. As a check, the sums were repeated with lines of half as many, and with a Fourier series that is smoother from one line to the next, each time with other random shifts. That changes the given tables of Seebeck coefficients and conductivities by 3% or less, with a coefficient's size taken as at least 86 μV/K and at most 500.", "The undoped values hang on the gap, and the coefficient above all on the assumption that electrons and holes have the same relaxation time. At 900 K they hold only for a perfect crystal, since a real one's defects can outnumber so few carriers. At 300 and 600 K so few carriers cross the gap that they aren't given.", "The highest power factor is sought among the dopings of 10¹⁷ to 10²¹ per cm³ that give the coefficient the carriers' own sign, and leave the Fermi level within 0.5 eV of the gap. At 300 K its coefficient is under 100 μV/K in size, so the carriers' own conduction of heat would leave a poor thermoelectric."]}, "run_times": {"this_property": ["r²SCAN single point, 2 runs (12 atoms): 14 s (48 k-points) and 25 s (144 k-points) on 4 vCPUs (AMD EPYC).", "r²SCAN single point with band energies (12 atoms, 48 k-points, bands at 52 k-points): 10 s on 16 vCPUs (AMD EPYC).", "r²SCAN single point with band energies (12 atoms, 48 k-points, bands at 8 k-points): 17 s on 4 vCPUs (AMD EPYC).", "r²SCAN+SOC single point with band energies, 6 runs (12 atoms, 48 k-points): from 15 s (bands at 34 k-points) to 45 s (bands at 79 k-points) on 16 vCPUs (AMD EPYC), summing to 2.4 min.", "Gaussian-process model of a hybrid's correction to the bands, 4 runs: 1 to 2 s each on 4 vCPUs (AMD EPYC), summing to 5 s.", "HSE06+SOC single point with band energies, 3 runs (12 atoms, 12 k-points, light settings): from 1.9 min (bands at 12 k-points) to 2.3 min (bands at 18 k-points) on 16 vCPUs (AMD EPYC), summing to 6.2 min.", "r²SCAN+SOC single point with band energies, 3 runs (12 atoms, 48 k-points, bands at 78 k-points): 2.8 to 3.0 min each on 16 vCPUs (Intel Xeon), summing to 8.7 min.", "BoltzTraP2, band interpolation and Boltzmann transport, 3 runs (12 atoms, 11 bands): from 11 s to 12 s (both of those: 380 irreducible k-points) on 4 vCPUs (Intel Xeon), summing to 34 s.", "BoltzTraP2, band interpolation and search for valleys (12 atoms, 11 bands, 152 irreducible k-points): 2 s on 4 vCPUs (Intel Xeon).", "Together these used 4.8 vCPU-hours."]}}